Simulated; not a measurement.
{"formula": "C20H12CuN2O4", "space_group": "C2/c", "property": "refractive index and optical absorption", "method": {"name": "r²SCAN+rVV10 by independent particles, moved to HSE06's gap, without excitons, local fields, phonons or spin–orbit coupling", "program": "dft", "known_error": "We have no test on magnets, and in our tests on 54 other crystals with direct gaps over 1.2 eV, it missed the refractive index measured below the gap by 3% on average."}, "notes": ["In a magnet one shift for all transitions is crude, and those within an ion's own shell, which colour many such crystals, are missing. Local fields would lower the index and the absorption most for light polarised perpendicular to its layers. In our tests on four layered semiconductors, that index less the one within the layers was 0.2 to 0.6 too high, so a large birefringence may be half the real one, and a small one many times too small or of the wrong sign.", "The onsets share the error of HSE06's gap. In our tests on nine magnetic oxides of copper, HSE06's gap was always wider than the measured one, by 1.4 eV on average.", "The remaining notes are on the crystal's structure and ground state.", "r²SCAN binds monovalent Cu in oxides too weakly against divalent Cu and the metal, by about 0.1 eV for each Cu atom in our test against measurement. So it makes Cu₂O unstable against CuO and Cu, though the real one is stable.", "Without a U, the gap in r²SCAN+rVV10 of a compound with moments on an open d shell can be several times too narrow.", "r²SCAN+rVV10 can choose the wrong magnetic order, or give one to a crystal that really has none."], "caution": "Some of these results are doubtful; see the notes after them.", "values": {"refractive_index_at_long_wavelengths": 1.77, "electronic_permittivity": 3.15, "refractive_index_at_589_nm": 1.83, "refractive_index_at_589_nm_by_polarisation": {"along b": 1.73, "at 8° from a": 1.73, "nearly perpendicular to the ab plane": 2.02}, "birefringence_at_long_wavelengths": 0.264, "birefringence_at_589_nm": 0.293, "abbe_number": 18, "onset_of_direct_absorption_at_1_per_μm_eV": 3.44, "onset_above_band_gap_eV": 0.0, "onset_of_direct_absorption_at_10_per_μm_eV": 4.39, "direct_absorption_at_589_nm_per_μm": 0, "efficiency_of_an_ideal_solar_cell_0.5_μm_thick_by_direct_absorption_percent": 1.0}, "structure": {"cell": {"a": 13.092, "b": 11.524, "c": 12.188, "beta": 111.05}, "sites": [["N", "8f", 0.0955, 0.2374, 0.2201], ["H", "8f", 0.0136, 0.3376, 0.6622], ["H", "8f", 0.0208, 0.3564, 0.4651], ["H", "8f", 0.1076, 0.1879, 0.7978], ["H", "8f", 0.157, 0.1935, 0.3954], ["H", "8f", 0.2249, 0.0646, 0.9586], ["H", "8f", 0.206, 0.4442, 0.6253], ["Cu", "4e", 0, 0.3568, 0.25], ["C", "8f", 0.0321, 0.2921, 0.0175], ["C", "8f", 0.0359, 0.2802, 0.907], ["C", "8f", 0.0991, 0.2222, 0.1105], ["C", "8f", 0.1049, 0.1967, 0.8853], ["C", "8f", 0.1621, 0.1775, 0.3098], ["C", "8f", 0.1706, 0.1274, 0.9741], ["C", "8f", 0.1707, 0.1386, 0.0896], ["C", "8f", 0.175, 0.4892, 0.3203], ["C", "8f", 0.2382, 0.0985, 0.2975], ["C", "8f", 0.2423, 0.0766, 0.188], ["O", "8f", 0.0928, 0.4774, 0.2242], ["O", "8f", 0.1881, 0.4336, 0.4114]], "relaxed_in": "r²SCAN+rVV10", "starting_structure": "a measured one from the Crystallography Open Database"}, "ground_state": {"method": "r²SCAN+rVV10", "program": "dft", "energy_above_hull_meV_per_atom": 228, "magnetic_order": "ferromagnetic", "kind_of_order_is_decided_in_this_method": false}, "notes_on_the_results": {"notes": ["Every transition is moved up by 1.42 eV, which makes the least direct gap 3.44 eV, as in HSE06. That is also its band gap.", "The transition across r²SCAN+rVV10's least direct gap, at Γ, is weak: its Kane energy 2|p|²/m is 0.04 eV, as a mean over polarisations. The first transition at that point whose mean Kane energy is 1 eV or more lies 1.35 eV higher.", "Some polarisation reaches 1 per μm at 3.44 eV, but from 3.89 to 4.08 eV none does, and only at 4.48 eV do they all. The first polarisation lies along b and the last at 40° from c, 90° apart. In between, the strongest absorption falls back to 0.00 per μm, at 3.96 eV.", "Up to 10 eV, the mean ε₂, smoothed by 0.1 eV, has peaks of 2.0 at 4.7 eV, 5.3 at 5.2 eV, 5.5 at 6.0 eV and 1.7 at 8.5 eV.", "A weaker band lies below the main absorption, and the onset at 1 per μm may be either's.", "The remaining notes are on the crystal's structure and ground state.", "The crystal's relaxation moved far from the starting structure.", "Its cell's c ends 8% shorter than in the measured structure from which it began. The calculation leaves out thermal and zero-point expansion.", "The magnetic order is undecided, since the lowest states are too close to rank with confidence."]}, "run_times": {"this_property": ["HSE06 single point with band energies (78 atoms, 9 k-points, bands at 7 k-points, spin-polarised): 77 s on 32 vCPUs (AMD EPYC).", "r²SCAN+rVV10 single point with independent-particle optics (78 atoms, 48 k-points, 345 bands, k·p interpolation between the k-points, spin-polarised): 2.8 min on 16 vCPUs (AMD EPYC).", "r²SCAN+rVV10 single point with independent-particle optics (78 atoms, 48 k-points, 1 k-point for the optics, 103 empty bands, spin-polarised): 2.8 min on 16 vCPUs (AMD EPYC).", "Together these used 2.2 vCPU-hours."]}}